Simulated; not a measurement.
{"material": "amorphous Al₂O₃", "defect": "Pt in place of Al", "method": "These results are calculated by density functional theory, in the hybrid HSE06 unless a key names another functional. The film is modelled by 6 periodic cells, with no surface, which were chosen from 8 for a low energy and a wide gap. First the learned potential PET-MAD-S 1.6 quenched them from the melt at about 60 K/ps, with springs to keep hot anions from pairing. r²SCAN then aged each by keeping whichever of over 100 local disturbances lowered it, and r²SCAN+rVV10 relaxed it to zero stress. Plain r²SCAN then relaxed its atoms once more. Each site is a random Al atom of a cell. The film only relaxes about the defect, and isn't melted or annealed with it, so an impurity that was there during growth may be bonded otherwise. Our plane-wave PAW DFT code relaxed each charge at fixed volume and spin, first in r²SCAN (500 eV) from distorted starts and from the neighbouring charges' structures, and then in HSE06 (450 eV) from the best of those, at the k-point (¼, ¼, ¼), with Γ too for the band edges. Spin–orbit coupling and zero-point motion are left out. Charged cells have Kumagai and Oba's correction, and vertical levels that of Gake et al., both in our own code, with the film's dielectric constants from perturbation theory in r²SCAN, at Γ in one to three of its cells.", "known_error": "In our tests, mostly on vacancies, H and main-group guests in oxides and nitrides, a site's thermodynamic level in HSE06 moved by 0.05 eV in VASP at the same structures (root mean square), by 0.2 in a cell four times as large, and by 0.2 with 60% more starts, which moved a mean of six sites by 0.1. Most hardly moved, and a few by 1 eV or more. Those starts moved HSE06's vertical levels by 0.4 eV, and formation energies in both HSE06 and r²SCAN by 0.2, apart from two sites in Si₃N₄. Where we compared them, HSE06's gaps of such cells lay from about 1.5 eV under measured ones (SiO₂ and AlN) to about 1 over (Nb₂O₅), so whether a level near an edge is in a real film's gap isn't settled.", "check_against_measurements": "In HSE06, eleven vertical levels in amorphous oxides were 0.9 eV from measured absorption, photoemission and detrapping energies (root mean square), which misses our bar of 0.6, though an absorption also has the attraction that these leave out. The error in a change was 1.2 eV, against 2.1 for predicting none. HSE06's thermodynamic levels in two silicate glasses failed against redox potentials in melts: under 80% of pairs were in order, and changes were worse than predicting none. A melt compensates each charge and these cells don't, and the errors follow the defect's charge, by about 1 eV for each unit.", "definitions": "A level is the Fermi level at which two relaxed charges are equal in energy, whatever barrier lies between them. A vertical level keeps the atoms of its first charge, and has no attraction between electron and hole. Each method's edges are its own highest filled and lowest empty levels of the same cell with nothing added. They can be tail states, and they and the film's own traps can lie on the miscoordinated atoms that a fast quench leaves. U is the level at which a charge gains an electron less that at which it loses one. It is given only at sites where every carrier is on or beside the defect, and the spin on the Pt changes in both steps with no bond between anions made or broken, so its mean needn't be the difference of the mean levels. A carrier counts as spread if under about half of it lies in a sphere of 15 atoms' volume. So small a cell can't hold a shallow, hydrogen-like state. A state with no unpaired electron is spin-restricted. Each method has its own state of each charge, which is the lowest that it found, except that one with a spread carrier has to be 0.7 eV lower to count, and one with a carrier trapped elsewhere 0.5 eV. Charges that weren't tried can be lower, as the film itself can trap further carriers. A bond is any contact within 0.45 Å of the covalent radii's sum that no third atom bridges at over 80°. Formation energies have the Fermi level at the method's own valence edge, and exchange atoms with fcc Pt and fcc Al. They leave out what the glass itself gained, where undoing the defect shows a gain. If the Pt held all the change, its formal valence would be the charge plus 3. An atom's spin or share is that in its Voronoi cell.", "charges_tried": ["+1", "0", "−1", "−2", "−3"], "site": "3 of 6", "place_angstrom": [2.87, 0.37, 9.79], "bonds_of_the_Al_that_was_there_in_r2scan": "O at 1.68, O at 1.77, O at 1.79, O at 1.79 Å", "the_host_cells_atoms_by_number_of_bonds_in_r2scan": {"Al": {"4": 24, "5": 19, "6": 1}, "O": {"2": 4, "3": 59, "4": 3}}, "structure_before_relaxing_made_from_the_r2scan_host": {"lattice_angstrom": [[10.36, -0.039, 0.271], [-0.034, 10.699, -0.003], [0.277, 0.0, 10.578]], "positions_angstrom": {"Al1": [6.64, 3.49, 2.89], "Al2": [4.87, 0.6, 7.61], "Al3": [2.27, 4.06, 1.76], "Al4": [3.29, 3.56, 9.6], "Al5": [0.26, 8.84, 6.88], "Al6": [3.86, 2.22, 3.16], "Al7": [3.17, 7.87, 3.93], "Al8": [5.97, -0.2, 2.23], "Al9": [10.06, 8.43, 10.14], "Al10": [8.07, 2.17, 9.55], "Al11": [4.71, -0.04, 4.65], "Al12": [8.14, 10.13, 8.16], "Al13": [0.46, 6.26, 5.13], "Al14": [3.46, 5.35, 4.43], "Al15": [5.37, 5.02, 0.51], "Al16": [1.55, 4.8, 7.58], "Al17": [7.13, 4.72, 5.48], "Al18": [10.1, 0.79, 10.67], "Al19": [1.89, 7.46, 0.78], "Al20": [8.29, 7.27, 4.02], "Al21": [7.85, 9.95, 4.78], "Al22": [5.95, 6.98, 3.01], "Al23": [0.23, 5.87, 2.11], "Al24": [1.54, 1.74, 7.71], "Al25": [4.91, 2.13, 0.48], "Al26": [2.73, 7.64, 8.69], "Al27": [7.89, 6.03, 0.9], "Al28": [6.01, 8.45, 6.64], "Al29": [8.56, 1.35, 2.71], "Al30": [9.77, 3.57, 4.16], "Al31": [2.48, 9.98, 6.29], "Al32": [5.62, 10.11, 9.77], "Al33": [0.95, 1.42, 2.79], "Al34": [4.57, 7.96, 0.97], "Al35": [2.71, 10.08, 2.18], "Al36": [9.54, 3.67, 7.27], "Al37": [4.51, 5.61, 7.4], "Al38": [10.14, 9.27, 2.44], "Al39": [4.81, 3.06, 5.75], "Al40": [7.15, 7.49, 9.43], "Al41": [9.93, 0.85, 5.75], "Al42": [10.46, 4.06, 10.46], "Al43": [6.22, 3.58, 8.28], "O44": [9.73, 6.1, 3.99], "O45": [8.01, 3.18, 8.09], "O46": [0.76, 10.31, 5.93], "O47": [9.71, 9.16, 8.56], "O48": [5.12, 10.07, 6.33], "O49": [7.03, 6.0, 4.34], "O50": [5.39, 2.39, 2.24], "O51": [5.5, 8.72, 2.36], "O52": [8.98, 8.91, 3.73], "O53": [2.1, 6.56, 4.51], "O54": [1.24, 0.91, 9.28], "O55": [1.8, 3.81, 10.6], "O56": [6.08, 3.57, 4.6], "O57": [1.96, 5.85, 1.54], "O58": [8.75, 4.0, 5.64], "O59": [3.99, 3.88, 0.65], "O60": [2.33, 10.07, 0.54], "O61": [8.89, 0.64, 4.27], "O62": [9.52, 5.29, 1.0], "O63": [4.83, 7.33, 7.3], "O64": [8.72, 0.54, 9.47], "O65": [9.81, 9.76, 0.74], "O66": [3.24, 9.4, 4.8], "O67": [7.5, 0.5, 1.72], "O68": [6.82, 5.84, 10.0], "O69": [4.52, 6.76, 4.11], "O70": [0.61, 4.18, 2.72], "O71": [6.48, 0.24, 8.48], "O72": [6.27, 4.9, 6.99], "O73": [6.35, -0.06, 4.04], "O74": [3.4, 4.04, 3.31], "O75": [10.36, 2.04, 7.15], "O76": [5.26, 6.37, 12.15], "O77": [8.5, 10.51, 6.46], "O78": [2.94, 0.8, 7.09], "O79": [3.82, 1.87, 9.85], "O80": [7.62, 7.09, 2.31], "O81": [2.41, 2.12, 2.14], "O82": [4.13, 1.72, 4.85], "O83": [1.13, 10.33, 2.92], "O84": [2.72, 6.01, 7.96], "O85": [10.08, 7.45, 6.29], "O86": [6.79, 4.61, 1.56], "O87": [3.88, 4.59, 5.97], "O88": [6.04, 8.53, 10.32], "O89": [5.19, 0.34, 0.63], "O90": [4.09, 0.24, 2.92], "O91": [7.08, 8.35, 5.21], "O92": [0.41, 2.14, 4.32], "O93": [2.04, 8.68, 7.39], "O94": [2.98, 8.29, 2.2], "O95": [10.09, 1.34, 1.84], "O96": [8.33, 3.04, 3.17], "O97": [6.45, 2.78, 9.97], "O98": [4.09, 10.17, 8.88], "O99": [7.21, 8.49, 7.98], "O100": [10.36, 4.52, 8.72], "O101": [8.67, 7.4, 10.3], "O102": [3.35, 7.56, -0.3], "O103": [0.7, 4.76, 6.04], "O104": [5.34, 2.32, 7.24], "O105": [2.33, 3.29, 8.04], "O106": [1.25, 7.65, 9.76], "O107": [4.68, 4.48, 8.83], "O108": [9.48, 2.62, 10.47], "O109": [10.73, 7.66, 2.03], "Pt110": [2.87, 0.37, 9.79]}}, "gap_in_hse06_ev": 5.53, "gap_in_r2scan_ev": 4.41, "levels": [{"charges": "+1/0", "above_valence_edge_in_hse06_ev": 2.06, "below_conduction_edge_in_hse06_ev": 3.46, "above_valence_edge_in_r2scan_ev": 1.17}, {"charges": "0/−1", "above_valence_edge_in_hse06_ev": 2.43, "below_conduction_edge_in_hse06_ev": 3.09, "above_valence_edge_in_r2scan_ev": 1.68}, {"charges": "−1/−2", "above_valence_edge_in_hse06_ev": 3.89, "below_conduction_edge_in_hse06_ev": 1.63, "above_valence_edge_in_r2scan_ev": 2.84}, {"charges": "−2/−3", "above_valence_edge_in_hse06_ev": 4.42, "below_conduction_edge_in_hse06_ev": 1.11, "above_valence_edge_in_r2scan_ev": 3.54}], "vertical_levels": [{"from_charge": "+1", "to_charge": "0", "above_valence_edge_in_hse06_ev": 4.58, "below_conduction_edge_in_hse06_ev": 0.94}, {"from_charge": "0", "to_charge": "+1", "above_valence_edge_in_hse06_ev": 0.2, "below_conduction_edge_in_hse06_ev": 5.33}, {"from_charge": "0", "to_charge": "−1", "above_valence_edge_in_hse06_ev": 4.1, "below_conduction_edge_in_hse06_ev": 1.42}, {"from_charge": "−1", "to_charge": "0", "above_valence_edge_in_hse06_ev": 1.19, "below_conduction_edge_in_hse06_ev": 4.34}, {"from_charge": "−2", "to_charge": "−1", "above_valence_edge_in_hse06_ev": 2.28, "below_conduction_edge_in_hse06_ev": 3.25}, {"from_charge": "−2", "to_charge": "−3", "above_valence_edge_in_hse06_ev": 6.07, "below_conduction_edge_in_hse06_ev": -0.54, "notes_on_hse06": ["Here it lies within the conduction band."]}, {"from_charge": "−3", "to_charge": "−2", "above_valence_edge_in_hse06_ev": 3.15, "below_conduction_edge_in_hse06_ev": 2.38}], "u_by_charge_in_hse06_ev": {"0": 0.37, "−1": 1.46, "−2": 0.52}, "states_in_hse06": [{"charge": "+1", "unpaired_electrons": 0, "carriers": "on or beside the defect", "lowest_of_the_charges_tried_at_fermi_levels": "below 2.06 eV", "formation_energy_in_r2scan_ev": 7.67, "correction_included_in_hse06_ev": 0.43, "bonds_of_the_added_Pt": "O at 1.90, O at 1.93, O at 2.00, O at 2.00, O at 2.05, O at 2.13 Å", "other_minima": [{"uncorrected_energy_over_this_in_hse06_ev": 0.87, "unpaired_electrons": 2}], "unpaired_electrons_tried_in_either_method": [0, 2, 4], "starts": {"HSE06": 2, "r²SCAN": 12}, "largest_force_ev_per_angstrom": 0.013, "relaxed_positions_of_atoms_that_moved_over_0.15_angstrom": {"Al2": [5.31, 0.62, 7.54], "Al5": [-0.32, 9.09, 6.56], "Al12": [8.25, 10.13, 8.29], "Al24": [1.4, 1.89, 7.8], "Al32": [5.87, 10.18, 9.82], "Al35": [2.76, 10.16, 1.99], "O48": [5.34, 10.12, 6.28], "O54": [1.07, 1.04, 9.32], "O60": [2.57, 9.99, 0.31], "O61": [8.79, 0.71, 4.42], "O66": [3.28, 9.38, 4.97], "O71": [6.76, 0.38, 8.51], "O77": [8.69, 10.28, 6.52], "O78": [2.8, 0.84, 7.23], "O84": [2.7, 6.13, 7.87], "O93": [2.34, 9.14, 7.97], "O98": [4.54, 10.19, 8.72], "O106": [1.24, 7.53, 9.85], "Pt110": [2.85, 0.14, 9.16]}}, {"charge": "0", "unpaired_electrons": 1, "carriers": "on or beside the defect", "lowest_of_the_charges_tried_at_fermi_levels": "above 2.06 eV and below 2.43 eV", "formation_energy_in_r2scan_ev": 8.84, "bonds_of_the_added_Pt": "O at 1.92, O at 1.96, O at 2.00, O at 2.08, O at 2.26 Å", "atoms_with_most_spin": [{"atom": "Pt110", "spin": 0.67}, {"atom": "O79", "spin": 0.21, "from_the_added_atom_angstrom": 2.3, "bonds": "Al at 1.85, Al at 1.89, Al at 2.07, Pt at 2.26 Å"}], "unpaired_electrons_tried_in_either_method": [1, 3], "starts": {"HSE06": 1, "r²SCAN": 15}, "largest_force_ev_per_angstrom": 0.022, "relaxed_positions_of_atoms_that_moved_over_0.15_angstrom": {"Al2": [4.82, 0.83, 7.87], "Al18": [9.89, 0.77, 10.8], "Al20": [8.48, 7.14, 3.78], "Al24": [1.35, 1.82, 7.85], "Al26": [2.92, 7.65, 8.66], "Al28": [5.76, 8.66, 6.87], "Al31": [2.68, 10.02, 6.38], "Al32": [5.79, 10.1, 9.82], "O44": [9.83, 5.99, 3.95], "O46": [0.9, 10.4, 5.98], "O48": [4.73, 10.27, 6.47], "O49": [7.12, 6.24, 4.43], "O54": [0.93, 1.08, 9.41], "O56": [6.06, 3.74, 4.56], "O60": [2.29, 9.89, 0.53], "O63": [4.66, 7.42, 7.5], "O73": [6.34, 0.09, 4.09], "O78": [2.8, 0.8, 7.46], "O79": [4.07, 1.81, 9.54], "O85": [10.19, 7.56, 6.2], "O88": [6.16, 8.55, 10.5], "O91": [6.72, 8.64, 5.46], "O98": [4.31, 9.92, 8.91], "O99": [7.09, 8.61, 8.14], "O108": [9.34, 2.62, 10.53], "Pt110": [2.65, 0.06, 9.41]}}, {"charge": "−1", "unpaired_electrons": 0, "carriers": "on or beside the defect", "lowest_of_the_charges_tried_at_fermi_levels": "above 2.43 eV and below 3.89 eV", "formation_energy_in_r2scan_ev": 10.52, "correction_included_in_hse06_ev": 0.05, "bonds_of_the_added_Pt": "O at 1.96, O at 1.98, O at 2.02, O at 2.11 Å", "other_minima": [{"uncorrected_energy_over_this_in_hse06_ev": 0.69, "unpaired_electrons": 2}], "unpaired_electrons_tried_in_either_method": [0, 2], "starts": {"HSE06": 2, "r²SCAN": 18}, "largest_force_ev_per_angstrom": 0.039, "relaxed_positions_of_atoms_that_moved_over_0.15_angstrom": {"Al2": [4.71, 1.0, 7.88], "Al17": [7.15, 4.9, 5.47], "Al18": [9.86, 0.77, 10.78], "Al20": [8.53, 7.18, 3.79], "Al21": [7.73, 9.98, 4.9], "Al24": [1.36, 1.83, 7.92], "Al26": [3.0, 7.75, 8.69], "Al28": [5.74, 8.73, 6.92], "Al29": [8.48, 1.28, 2.82], "Al31": [2.65, 9.99, 6.42], "Al32": [5.45, 9.96, 9.81], "Al34": [4.58, 7.85, 1.09], "O44": [9.84, 5.99, 3.96], "O48": [4.64, 10.33, 6.51], "O49": [7.16, 6.32, 4.5], "O54": [0.91, 1.1, 9.46], "O56": [6.08, 3.8, 4.51], "O60": [2.16, 9.64, 0.55], "O63": [4.71, 7.41, 7.44], "O64": [8.54, 0.58, 9.49], "O71": [6.2, 0.2, 8.52], "O73": [6.3, 0.13, 4.07], "O76": [5.35, 6.3, 12.3], "O78": [2.77, 0.76, 7.52], "O79": [4.2, 1.92, 9.44], "O85": [10.09, 7.57, 6.14], "O88": [6.09, 8.51, 10.51], "O91": [6.65, 8.73, 5.47], "O93": [2.07, 8.56, 7.25], "O95": [9.98, 1.28, 1.91], "O98": [4.01, 9.39, 8.97], "O99": [7.11, 8.57, 8.14], "O102": [3.44, 7.3, -0.18], "O104": [5.43, 2.46, 7.12], "Pt110": [2.49, -0.16, 9.4]}}, {"charge": "−2", "unpaired_electrons": 1, "carriers": "on or beside the defect", "lowest_of_the_charges_tried_at_fermi_levels": "above 3.89 eV and below 4.42 eV", "formation_energy_in_r2scan_ev": 13.36, "correction_included_in_hse06_ev": 0.41, "bonds_of_the_added_Pt": "O at 2.01, O at 2.03, O at 2.18 Å", "atoms_with_most_spin": [{"atom": "Pt110", "spin": 0.63}, {"atom": "O98", "spin": 0.19, "from_the_added_atom_angstrom": 2.2, "bonds": "Al at 1.80, Al at 1.88, Pt at 2.18 Å"}], "unpaired_electrons_tried_in_either_method": [1, 3], "starts": {"HSE06": 1, "r²SCAN": 19}, "largest_force_ev_per_angstrom": 0.01, "relaxed_positions_of_atoms_that_moved_over_0.15_angstrom": {"Al2": [4.72, 0.72, 7.83], "Al19": [1.85, 7.32, 0.75], "Al25": [5.03, 2.16, 0.37], "Al32": [5.37, 10.1, 9.91], "Al35": [2.84, 10.0, 2.06], "O54": [1.04, 0.9, 9.3], "O60": [3.71, 9.65, 0.58], "O67": [7.68, 0.22, 1.86], "O71": [6.35, 0.19, 8.57], "O79": [4.2, 1.87, 9.52], "O83": [1.2, 10.29, 2.73], "O89": [5.56, 0.51, 0.63], "O94": [2.81, 8.2, 2.25], "O97": [6.56, 2.98, 9.97], "O98": [4.01, 9.93, 8.74], "O102": [3.31, 7.31, -0.33], "Pt110": [2.48, -0.24, 10.17]}}, {"charge": "−3", "unpaired_electrons": 0, "carriers": "on or beside the defect", "lowest_of_the_charges_tried_at_fermi_levels": "above 4.42 eV", "formation_energy_in_r2scan_ev": 16.9, "correction_included_in_hse06_ev": 1.24, "bonds_of_the_added_Pt": "O at 2.00, O at 2.04, Al at 2.38 Å", "unpaired_electrons_tried_in_either_method": [0, 2], "starts": {"HSE06": 1, "r²SCAN": 14}, "largest_force_ev_per_angstrom": 0.013, "relaxed_positions_of_atoms_that_moved_over_0.15_angstrom": {"Al2": [4.73, 0.62, 7.77], "Al4": [3.38, 3.43, 9.55], "Al12": [8.0, 10.14, 8.24], "Al18": [9.97, 0.76, 10.75], "Al24": [1.56, 1.7, 7.87], "Al25": [5.02, 2.1, 0.33], "Al26": [2.93, 7.91, 8.69], "Al32": [5.3, 9.99, 9.87], "Al35": [2.76, 10.03, 1.98], "O54": [1.02, 0.96, 9.37], "O60": [3.71, 9.6, 0.54], "O61": [8.83, 0.71, 4.41], "O63": [4.89, 7.28, 7.11], "O67": [7.63, 0.33, 1.83], "O71": [6.31, 0.15, 8.58], "O79": [4.19, 1.82, 9.48], "O89": [5.52, 0.46, 0.58], "O93": [1.94, 8.61, 7.3], "O94": [2.82, 8.21, 2.25], "O97": [6.55, 2.94, 9.95], "O98": [4.11, 9.51, 8.56], "O102": [3.36, 7.26, -0.3], "Pt110": [2.44, -0.16, 10.32]}}]}